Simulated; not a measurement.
{"formula": "C7H18N2O6", "space_group": "P2_1", "property": "relaxed structure and formation energy", "method": {"name": "r²SCAN+rVV10", "program": "dft", "known_error": "On molecular and organic crystals with hydrogen in our tests, none with a Hubbard U, it put 14 formation energies 0.1 eV per atom below their measured enthalpies, and made volumes 5% too small, on average. Its competing phases and elements may have used any of our builds. Put on one zero, their energies agreed within 0.13 meV per atom in nine of ten, but about one magnetic run in fifty ended in another state."}, "notes": ["The hull is built from a list of measured and predicted phases of these elements, in the same method. Most of those were relaxed by a learned potential and then loosely by DFT, which in a few left the potential's cell as it was.", "The formation energy leaves out zero-point energy, which matters with so much hydrogen, and in our tests those of compounds rich in N–H bonds lay 0.06 to 0.19 eV per atom below their measured enthalpies.", "The cohesive energy is relative to free atoms, and not to free molecules.", "An organic compound can lie far above the hull and still keep, since its bonds change only over high barriers.", "The groups are judged by their atoms' distances, and leave out bonds to metals.", "A label such as C1 counts that element's sites, in the structure's order.", "The formation energy is relative to graphite, H₂ molecules, O₂ molecules and N₂ molecules.", "Our list of phases has no other structure of this formula, so none was compared.", "In a crystal of molecules, the gap in r²SCAN+rVV10 was typically 35 to 45% narrower than by G₀W₀ in our tests."], "values": {"formation_energy_eV_per_atom": -0.559, "energy_above_hull_meV_per_atom": 115, "cohesive_energy_eV_per_atom": 4.28, "band_gap_eV": 4.07, "gap_is_direct": false, "least_direct_gap_eV": 4.1, "density_g_per_cm3": 1.39, "volume_Å3_per_atom": 8.18, "magnetic_order": "none", "covalent_groups_of_non_metals_per_formula_unit": {"C5H14N2": 1, "C2O4": 1, "H2O": 2}, "dimensions_of_bonding": 0, "is_polar": true, "nearest_neighbours_Å": {"H–O": 0.97, "H–N": 1.05, "C–H": 1.09, "C–O": 1.24}, "neighbours": {"C1, C2, C3 and C4": "2 H at 1.09 Å (109 to 110° apart), 1 N at 1.48 to 1.49 Å and 1 C at 1.51 Å (N–C–C 109 to 111°)", "C5": "3 H at 1.09 Å and 1 N at 1.48 Å", "C6 and C7": "2 O at 1.24 to 1.27 Å (126° apart) and 1 C at 1.56 Å", "H1 and H16": "1 N at 1.05 Å, facing 1 O at 1.75 to 1.83 Å (N–H···O 145 to 149°)", "H2, H3, H4, H6, H7, H8, H11, H12, H13, H14 and H15": "1 C at 1.09 Å", "H5": "1 N at 1.07 Å, facing 1 O at 1.60 Å (N–H···O 179°)", "H9, H10 and H17": "1 O at 0.97 to 0.98 Å, facing 1 O at 1.79 to 1.92 Å (O–H···O 158 to 165°)", "H18": "1 O at 0.99 Å, facing 1 O at 1.68 Å (O–H···O 168°)", "O1 and O4": "2 H at 0.97 to 0.99 Å (106 to 107° apart)", "O2, O3, O5 and O6": "1 C at 1.24 to 1.27 Å", "N1": "2 H at 1.05 and 1.07 Å (108° apart) and 2 C at 1.48 Å (C–N–C 112°)", "N2": "1 H at 1.05 Å and 3 C (1 at 1.48 and 2 at 1.49 Å)"}, "lowest_mixture_of_other_formulas": [{"formula": "NH3·H2O", "space_group": "Pbca", "share_of_atoms": 0.424, "formation_energy_eV_per_atom": -0.675}, {"formula": "H2O", "space_group": "R-3", "share_of_atoms": 0.364, "formation_energy_eV_per_atom": -1.067, "structure_is_from": "the Materials Project"}, {"formula": "C", "share_of_atoms": 0.212}], "energy_above_that_mixture_meV_per_atom": 115}, "structure": {"cell": {"a": 8.117, "b": 7.088, "c": 9.641, "beta": 103.27}, "sites": [["C", "2a", 0.1142, 0, 0.1558], ["C", "2a", 0.1323, 0.8254, 0.2482], ["C", "2a", 0.2042, 0.1974, 0.3676], ["C", "2a", 0.2208, 0.0245, 0.4613], ["C", "2a", 0.239, 0.3144, 0.1356], ["C", "2a", 0.3133, 0.5615, 0.6237], ["C", "2a", 0.3577, 0.4086, 0.7429], ["H", "2a", -0.0187, 0.9161, 0.3851], ["H", "2a", -0.0126, 0.0613, 0.1394], ["H", "2a", 0.0391, 0.7197, 0.2004], ["H", "2a", 0.0781, 0.2604, 0.347], ["H", "2a", 0.1275, 0.7496, 0.4564], ["H", "2a", 0.1186, 0.3876, 0.1239], ["H", "2a", 0.1409, 0.9678, 0.0524], ["H", "2a", 0.1873, 0.0588, 0.5614], ["H", "2a", 0.2096, 0.0471, 0.8021], ["H", "2a", 0.2278, 0.8412, 0.8629], ["H", "2a", 0.2592, 0.766, 0.2622], ["H", "2a", 0.2583, 0.2697, 0.0323], ["H", "2a", 0.2984, 0.3016, 0.4155], ["H", "2a", 0.3431, 0.4048, 0.1879], ["H", "2a", 0.3495, 0.9693, 0.4845], ["H", "2a", 0.3591, 0.0864, 0.2438], ["H", "2a", 0.422, 0.5923, 0.9488], ["H", "2a", 0.4144, 0.7547, 0.057], ["O", "2a", 0.1456, 0.9345, 0.814], ["O", "2a", 0.1595, 0.5674, 0.5567], ["O", "2a", 0.2485, 0.2889, 0.7512], ["O", "2a", 0.3439, 0.672, 0.9845], ["O", "2a", 0.4294, 0.6631, 0.6025], ["O", "2a", 0.5042, 0.4225, 0.8243], ["N", "2a", 0.1057, 0.8724, 0.391], ["N", "2a", 0.238, 0.1458, 0.2265]], "relaxed_in": "r²SCAN+rVV10", "before_relaxation": {"source": "a measured one from the Crystallography Open Database", "space_group": "P2_1", "cell": {"a": 8.216, "b": 7.053, "c": 10.068, "beta": 104.27}, "sites": [["C", "2a", 0.1242, 0, 0.167], ["C", "2a", 0.1423, 0.8305, 0.261], ["C", "2a", 0.2068, 0.2105, 0.3649], ["C", "2a", 0.2232, 0.044, 0.4591], ["C", "2a", 0.2401, 0.3184, 0.139], ["C", "2a", 0.3097, 0.572, 0.6247], ["C", "2a", 0.3512, 0.4201, 0.7398], ["H", "2a", 0.0008, 0.9249, 0.3813], ["H", "2a", 0.0076, 0.0482, 0.1478], ["H", "2a", 0.0612, 0.731, 0.2182], ["H", "2a", 0.0916, 0.2626, 0.3476], ["H", "2a", 0.1276, 0.7842, 0.4526], ["H", "2a", 0.1304, 0.381, 0.1222], ["H", "2a", 0.1478, 0.9619, 0.0789], ["H", "2a", 0.1945, 0.0829, 0.545], ["H", "2a", 0.2, 0.0477, 0.815], ["H", "2a", 0.218, 0.8637, 0.853], ["H", "2a", 0.257, 0.7775, 0.2759], ["H", "2a", 0.2597, 0.275, 0.0518], ["H", "2a", 0.2864, 0.311, 0.4083], ["H", "2a", 0.3283, 0.4082, 0.1822], ["H", "2a", 0.3411, 0.9991, 0.4826], ["H", "2a", 0.3507, 0.1015, 0.2514], ["H", "2a", 0.41, 0.6127, 0.95], ["H", "2a", 0.42, 0.7457, 0.047], ["O", "2a", 0.1445, 0.9515, 0.8248], ["O", "2a", 0.1567, 0.5834, 0.5594], ["O", "2a", 0.2394, 0.3068, 0.7488], ["O", "2a", 0.3499, 0.6809, 0.988], ["O", "2a", 0.4262, 0.6671, 0.6029], ["O", "2a", 0.4983, 0.4292, 0.8177], ["N", "2a", 0.1108, 0.8871, 0.3946], ["N", "2a", 0.243, 0.1522, 0.2317]]}}, "measured": ["Measured at 120 K: a = 8.216 Å, b = 7.053 Å, c = 10.068 Å and β = 104.27° (Crystal Structure Report Archive 566, 2008; COD 1519953). The relaxed volume is 4.5% smaller. In the measured cell, the relaxed fractional coordinates put every atom but H within 0.15 Å of its measured place, and every H within 0.29 Å. A measured place of H is often rough, above all where it was found with X-rays, which hardly see H and put it too near the atom that it is bonded to."], "notes_on_the_results": {"notes": ["DFT reaches this structure both by itself and after a learned potential has taken the relaxation's first steps. No distortion of lower symmetry was looked for, except any that an order of spins or orbitals brings, so the crystal may be unstable against one.", "The strongest bonds, judged by their lengths, form separate C₅H₁₄N₂, C₂O₄ and H₂O groups, and the shortest contact between those is H–O at 1.60 Å. Between atoms other than H it is O–O at 2.65 Å.", "No moments survive from a start with parallel spins.", "The band gap is indirect, from Γ to the zone-boundary point k = (0.5, 0, −0.5). The least direct gap lies at the zone-boundary point k = (0.5, 0, −0.5). Here k is in the reciprocal axes of the conventional cell."]}, "run_times": {"relaxation_and_ground_state": ["The learned potential PET-MAD, first guess at the structure, which DFT may not use (66 atoms): 34 s on 4 vCPUs (AMD EPYC).", "r²SCAN+rVV10 single point, 2 runs (66 atoms, 18 k-points, spin-polarised): 16 s each on 16 vCPUs (AMD EPYC).", "r²SCAN+rVV10 relaxation, 4 runs (66 atoms): from 15 s (12 k-points, 6 steps) to 36 s (18 k-points, 13 steps) on 16 vCPUs (AMD EPYC), summing to 1.7 min.", "r²SCAN+rVV10 single point with band energies, 2 runs (66 atoms, 18 k-points): 12 s (bands at 27 k-points) and 31 s (bands at 68 k-points) on 16 vCPUs (AMD EPYC).", "Together these used 49 vCPU-minutes."]}}